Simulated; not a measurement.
{"formula": "Rb5CuAs2", "space_group": "P6_3/mmc", "property": "Bader charges", "method": {"name": "r²SCAN+rVV10, with Bader's analysis of the density", "program": "our DFT code", "known_error": "In our tests on over 100 crystals, our DFT code's and VASP's mean charges of an element differed by 0.01 e in the median, and by about 0.3 e at most, in perchlorates, where our DFT code's match a calculation with all the electrons."}, "notes": ["A Bader charge is not an oxidation state: in a salt it's usually smaller, and in an alloy it also counts how the atoms share the space.", "Our own script averages the atoms' charges, and gives any maximum of the density on a bond between two like atoms of a non-metal or metalloid to those atoms."], "caution": "The crystal's structure or ground state is in some doubt; see the notes after the results.", "values": {"mean_charges_e": {"Rb": 0.7, "Cu": -0.28, "As": -1.6}, "mean_basin_volumes_Å3": {"Rb": 32.3, "Cu": 26.5, "As": 51.0}}, "structure": {"cell": {"a": 5.942, "c": 19.137}, "sites": [["Rb", "2c", "1/3", "2/3", 0.25], ["Rb", "4e", 0, 0, 0.1494], ["Rb", "4f", "1/3", "2/3", 0.05], ["Cu", "2d", "1/3", "2/3", 0.75], ["As", "4f", "1/3", "2/3", 0.6294]], "relaxed_in": "r²SCAN+rVV10", "starting_structure": "a calculated one, made by putting other elements into a structure from the Materials Project or the Crystallography Open Database and relaxing it with the learned potential PET-OMat"}, "ground_state": {"method": "r²SCAN+rVV10", "program": "our DFT code", "energy_above_hull_meV_per_atom": 7, "magnetic_order": "none"}, "notes_on_the_results": {"notes": ["The remaining notes are on the crystal's structure and ground state.", "The crystal lies 7 meV per atom above another structure of this formula, one from Alexandria in space group R-3m.", "In r²SCAN+rVV10, a gap as narrow as this crystal's is often half the real one, or less."]}, "run_times": {"this_property": ["Our DFT code, r²SCAN+rVV10 single point with Bader charges (16 atoms, 98 k-points): 52 s on 4 vCPUs (Intel Xeon)."]}}